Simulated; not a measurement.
{"formula": "Ba5SrO6", "space_group": "C2/m", "property": "phonon spectrum", "method": {"name": "harmonic phonons by finite displacements in r²SCAN", "program": "The DFT code for the forces and phonopy 4.13 for the interpolation, with our own scripts for the force constants and sums", "known_error": "In our tests of r²SCAN on insulators without moments, the highest optical frequency at Γ, without any longitudinal shift, was typically 1.3% from the measured one (91 crystals) and the entropy at 298 K 1.2% (62), with nine in ten within about 6 and 4%, but one soft polar mode was 30% too low."}, "notes": ["The force constants are from frozen waves at 6 distinct wavevectors, on a superlattice that is at least 13 Å across.", "The LO–TO splitting is from Born charges and ε∞ found by perturbation theory with r²SCAN.", "The optical frequencies at Γ are without the shift of the longitudinal modes.", "The sums over the modes are given whether or not the crystal survives to each temperature, and leave out anharmonicity and thermal expansion.", "An instability between the calculated wavevectors could be missed, as could a weak one to a uniform strain.", "The Debye temperature is that of a Debye spectrum with the same mean frequency, and can lie far from the usual one, which rests on the sound waves.", "The dispersion's lines are in the reciprocal axes of the conventional cell, and run from Γ up to the wave that doubles the primitive cell. A point with * is interpolated, which is least sure for the lowest branches, and can make a real mode imaginary. At ζ = 0 the longitudinal modes have their shift for that direction.", "Wavevectors q are in the reciprocal axes of the conventional cell. After ≡ comes the shortest equivalent one.", "The remaining notes are on the crystal's structure and ground state.", "The gap in r²SCAN is typically 20 to 30% too narrow, by our tests."], "structure": {"cell": {"a": 6.717, "b": 11.636, "c": 6.706, "beta": 109.49}, "sites": [["Ba", "2a", 0, 0, 0], ["Ba", "4g", 0, 0.3355, 0], ["Ba", "4h", 0, 0.1672, 0.5], ["Sr", "2d", 0, 0.5, 0.5], ["O", "4i", 0.2611, 0, 0.7452], ["O", "8j", 0.2415, 0.3398, 0.7439]], "relaxed_in": "r²SCAN", "starting_structure": "a calculated one from the Alexandria database"}, "values": {"has_imaginary_modes": false, "highest_frequency_cm-1": 418, "optical_frequencies_at_gamma_cm-1": [64, 64, 72, 75, 83, 88, 103, 111, 115, 115, 117, 118, 125, 128, 133, 141, 143, 167, 172, 188, 191, 207, 213, 215, 217, 225, 226, 230, 303, 309, 311, 317, 395], "highest_longitudinal_frequency_at_gamma_cm-1": 418, "frequencies_at_zone_boundary_cm-1": {"q = (0, 0, 1/2)": [47, 48, 53, 53, 74, 78, 79, 90, 109, 110, 112, 112, 113, 128, 130, 131, 142, 143, 166, 170, 170, 171, 187, 198, 201, 208, 208, 212, 223, 225, 304, 309, 311, 317, 406, 409], "q = (1, 0, 0) ≡ (0, 1, 0)": [48, 51, 60, 64, 66, 70, 83, 85, 85, 92, 103, 105, 115, 126, 132, 133, 136, 147, 150, 150, 167, 168, 173, 190, 197, 203, 208, 221, 225, 230, 231, 307, 311, 377, 401, 405], "q = (1/2, 1/2, 0)": [51, 58, 64, 66, 74, 78, 80, 89, 90, 101, 101, 105, 117, 127, 132, 138, 145, 147, 151, 166, 172, 178, 185, 191, 194, 200, 205, 210, 223, 228, 307, 318, 320, 323, 378, 397], "q = (1/2, 1/2, 1/2)": [60, 61, 62, 64, 70, 71, 71, 83, 84, 90, 91, 101, 121, 130, 130, 136, 137, 144, 147, 165, 167, 168, 173, 182, 182, 194, 201, 218, 224, 225, 232, 322, 338, 360, 379, 397], "q = (1, 0, 1/2) ≡ (0, 1, 1/2)": [61, 65, 71, 73, 76, 76, 77, 78, 88, 89, 91, 105, 125, 127, 138, 140, 141, 148, 157, 159, 167, 168, 185, 190, 193, 199, 199, 210, 212, 227, 313, 320, 344, 347, 356, 360]}, "dispersion_cm-1": {"(ζ, 0, 0)": {"ζ = 0": [0, 0, 0, 64, 64, 72, 78, 83, 88, 103, 111, 115, 117, 117, 124, 128, 133, 141, 143, 167, 172, 188, 191, 207, 210, 215, 215, 221, 225, 230, 303, 309, 311, 317, 395, 416], "ζ = 1/2*": [50, 50, 67, 70, 74, 75, 80, 82, 85, 99, 110, 111, 120, 130, 131, 135, 141, 148, 153, 166, 174, 178, 181, 188, 197, 202, 206, 211, 216, 226, 308, 312, 319, 349, 353, 406], "ζ = 1": [48, 51, 60, 64, 66, 70, 83, 85, 85, 92, 103, 105, 115, 126, 132, 133, 136, 147, 150, 150, 167, 168, 173, 190, 197, 203, 208, 221, 225, 230, 231, 307, 311, 377, 401, 405]}, "(0, ζ, 0)": {"ζ = 0": [0, 0, 0, 64, 65, 72, 75, 83, 88, 103, 111, 115, 117, 118, 125, 128, 133, 140, 143, 167, 172, 188, 191, 207, 208, 213, 217, 225, 226, 230, 303, 309, 311, 312, 395, 418], "ζ = 1/2*": [32, 35, 62, 62, 67, 69, 75, 86, 88, 94, 103, 104, 119, 121, 128, 135, 136, 141, 155, 157, 167, 184, 196, 198, 201, 207, 218, 219, 225, 227, 237, 276, 352, 372, 374, 414], "ζ = 1": [48, 51, 60, 64, 66, 70, 83, 85, 85, 92, 103, 105, 115, 126, 132, 133, 136, 147, 150, 150, 167, 168, 173, 190, 197, 203, 208, 221, 225, 230, 231, 307, 311, 377, 401, 405]}, "(0, 0, ζ)": {"ζ = 0": [0, 0, 0, 64, 64, 72, 75, 83, 92, 103, 111, 115, 117, 118, 124, 128, 133, 141, 142, 166, 172, 188, 191, 207, 212, 213, 215, 221, 225, 230, 303, 309, 311, 317, 395, 416], "ζ = 1/4*": [30, 31, 60, 61, 61, 74, 76, 80, 92, 108, 110, 116, 119, 129, 131, 134, 137, 141, 143, 154, 176, 183, 191, 205, 209, 211, 213, 213, 225, 226, 304, 309, 314, 314, 399, 414], "ζ = 1/2": [47, 48, 53, 53, 74, 78, 79, 90, 109, 110, 112, 112, 113, 128, 130, 131, 142, 143, 166, 170, 170, 171, 187, 198, 201, 208, 208, 212, 223, 225, 304, 309, 311, 317, 406, 409]}}, "density_of_states": {"bin_width_cm-1": 25, "percent_of_modes": [0, 2, 13, 13, 7, 13, 9, 10, 12, 3, 1, 2, 2, 3, 3, 3, 2]}, "mean_frequency_cm-1": 168, "mean_frequency_by_element_cm-1": {"Ba": 96, "Sr": 126, "O": 236}, "debye_temperature_of_the_mean_frequency_K": 323, "widest_gap_cm-1": 0, "zero_point_energy_meV_per_atom": 31.3, "vibrational_free_energy_meV_per_atom": {"50 K": 31, "100 K": 26, "200 K": 6, "298 K": -25, "600 K": -164, "1000 K": -406}, "vibrational_entropy_J_per_K_mol_atoms": {"50 K": 4.3, "100 K": 12.6, "200 K": 25.9, "298 K": 34.9, "600 K": 51.7, "1000 K": 64.3}, "isochoric_heat_capacity_J_per_K_mol_atoms": {"50 K": 8.1, "100 K": 16.0, "200 K": 21.6, "298 K": 23.3, "600 K": 24.5, "1000 K": 24.8}, "isochoric_specific_heat_at_298_K_J_per_g_K": 0.321, "mean_on_site_force_constant_N_per_m": {"Ba": 88, "Sr": 95, "O": 58}, "rms_displacement_along_one_axis_at_298_K_Å": {"Ba": 0.096, "Sr": 0.092, "O": 0.113}, "rms_displacement_along_one_axis_at_0_K_Å": {"Ba": 0.039, "Sr": 0.042, "O": 0.071}, "rms_displacement_by_axis_at_298_K_Å": {"Ba": {"a": 0.096, "b": 0.096, "c": 0.096}, "Sr": {"a": 0.092, "b": 0.092, "c": 0.092}, "O": {"a": 0.113, "b": 0.113, "c": 0.113}}}, "ground_state": {"method": "r²SCAN", "program": "dft", "energy_above_hull_meV_per_atom": 13, "magnetic_order": "none"}, "notes_on_the_results": {"notes": ["The zone's boundary is listed only where a wave doubles the cell. The softest mode there has 99% of its kinetic energy on Ba, and moves the atoms mostly along a. Ba moves furthest.", "The spectrum has no gap wider than 6 cm⁻¹."]}, "run_times": {"this_property": ["r²SCAN single point, 27 runs (12 atoms, 4×4×4 k-mesh): 15 to 23 s each on 4 vCPUs (AMD EPYC), summing to 8.8 min.", "r²SCAN single point, 73 runs (24 atoms, 32 k-points): 10 to 18 s each on 16 vCPUs (AMD EPYC), summing to 16 min.", "r²SCAN DFPT permittivity and Born charges with their ground state (12 atoms, 4×4×4 k-mesh, further k-points of its own for the field's response): 17 s on 16 vCPUs (AMD EPYC).", "phonopy, phonon spectrum and thermal properties from given force constants (12 atoms): 14 s on 4 vCPUs (Intel Xeon).", "phonopy, phonon density of states from given force constants (12 atoms): 6 s on 4 vCPUs (Intel Xeon).", "phonopy, phonon dispersion from given force constants (12 atoms): 2 s on 4 vCPUs (Intel Xeon).", "Together these used 4.9 vCPU-hours."]}}